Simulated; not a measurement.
{"material": "Si₀.₂₈₁₂₅Ge₀.₆₂₅Sn₀.₀₉₃₇₅/Ge on Ge(001)", "family": "junctions of silicon, germanium and tin", "design": {"substrate": "Ge", "face": "001", "first": "Si0.28125Ge0.625Sn0.09375", "second": "Ge"}, "junction": "Si₀.₂₈₁₂₅Ge₀.₆₂₅Sn₀.₀₉₃₇₅/Ge on Ge(001)", "substrate": "Ge", "face": "001", "method": "VASP. Each layer is strained to the substrate's lattice and relaxed in r²SCAN+rVV10. Its band edges are HSE06's, plus the shift that spin–orbit coupling gives the valence edge in r²SCAN. A superlattice of the two, relaxed in r²SCAN, lines them up. An alloy's conduction edge is the centre of its lowest unfolded valley. Its valence edge comes from the centre of its cell's three top levels, split again by the standard three-band formula, with its parents' calculated splitting under this strain and the cell's own strength of spin–orbit coupling.", "check_against_measurements": {"summary": "Against 19 measured junctions on (001), the barrier for holes missed by 0.10 eV on average, which passed narrowly. Most were measured by only one laboratory each, 17 have pure silicon as one side, and only three differ in tin, by up to 10%. The four barriers for electrons all join silicon to alloys with at most 35% germanium, so those in germanium-rich or tin alloys are unchecked, as are junctions of germanium with its tin alloys, the (110) face and the gaps.", "properties": {"barrier for holes": {"bar": "met", "least_change_taken_as_resolved": "0.2 eV"}, "barrier for electrons": {"bar": "missed, with only four measured junctions against the six needed, though those were 0.05 eV off on average", "least_change_taken_as_resolved": "0.2 eV"}}}, "limits": "The atoms are at rest and the interfaces abrupt. Each layer is taken as coherent and uniform, whether or not it could be grown so. This method's gaps are mostly too small, by up to about 0.3 eV in cubic III–V compounds, 0.5 in cubic II–VI ones and 0.9 in ZnO, so it can close a narrow gap that is really open. Against the centre of the top levels in cells of 256 atoms, in r²SCAN without spin–orbit coupling, an alloy's valence edge was mostly within 0.04 eV, but up to 0.12 too low in alloys of very unlike anions, whose highest, partly localised level lay up to 0.18 above it. The small cell also mixes the valleys, so the conduction edge can lie 0.3 eV above the cell's lowest level, and is then uncertain by about 0.1.", "definition": "A barrier is the step in energy that a carrier meets in passing from the first layer into the second, as the mean of the superlattice's two interfaces. For electrons it is the second layer's conduction edge less the first's, and for holes the first layer's valence edge less the second's.", "barriers_eV": {"HSE06": {"electrons": -0.039, "holes": -0.086}, "HSE06 with spin–orbit coupling": {"electrons": -0.039, "holes": -0.088}}, "alignment_as_calculated": "of type I, with both carriers in the second layer, though its smaller barrier is near enough to zero for the method's error to change the type", "first_layer": {"material": "Si0.28125Ge0.625Sn0.09375", "cell": "one special quasirandom structure of 32 atoms", "unstrained_a_by_Vegards_law_A": 5.672, "mean_strain_in_plane_percent": -0.39, "strain_along_growth_axis_percent": 0.19, "mean_tensile_stress_in_plane_GPa": -0.4, "mean_bond_lengths_A": {"Ge–Ge": 2.45, "Ge–Sn": 2.575, "Si–Ge": 2.412, "Si–Si": 2.371, "Si–Sn": 2.552}, "band_gap_eV": {"HSE06": 0.937, "HSE06 with spin–orbit coupling": 0.843}, "HSE06_valleys_above_conduction_edge_eV": {"Δ": [0.01, 0.0, 0.02], "L": [0.04, 0.04, 0.04, 0.06], "X": [0.09, 0.07, 0.07], "Γ": [0.51]}, "splitting_of_top_two_valence_bands_from_its_parents_under_this_strain_eV": 0.036, "small_cells_own_highest_level_above_the_valence_edge_eV": 0.018, "structure_before_relaxing": {"cell_A": [[7.99, 0.0, 0.0], [0.0, 7.99, 0.0], [0.0, 0.0, 11.386]], "symbols": ["Ge", "Ge", "Si", "Ge", "Si", "Si", "Si", "Ge", "Si", "Ge", "Ge", "Ge", "Si", "Ge", "Sn", "Si", "Ge", "Sn", "Ge", "Ge", "Ge", "Sn", "Si", "Si", "Ge", "Ge", "Ge", "Ge", "Ge", "Ge", "Ge", "Ge"], "positions_A": [[0.0, 0.0, 0.712], [1.998, 0.0, 2.135], [1.998, 1.998, 3.558], [0.0, 1.998, 4.981], [0.0, 0.0, 6.404], [1.998, 0.0, 7.828], [1.998, 1.998, 9.251], [0.0, 1.998, 10.674], [0.0, 3.995, 0.712], [1.998, 3.995, 2.135], [1.998, 5.993, 3.558], [0.0, 5.993, 4.981], [0.0, 3.995, 6.404], [1.998, 3.995, 7.828], [1.998, 5.993, 9.251], [0.0, 5.993, 10.674], [3.995, 0.0, 0.712], [5.993, 0.0, 2.135], [5.993, 1.998, 3.558], [3.995, 1.998, 4.981], [3.995, 0.0, 6.404], [5.993, 0.0, 7.828], [5.993, 1.998, 9.251], [3.995, 1.998, 10.674], [3.995, 3.995, 0.712], [5.993, 3.995, 2.135], [5.993, 5.993, 3.558], [3.995, 5.993, 4.981], [3.995, 3.995, 6.404], [5.993, 3.995, 7.828], [5.993, 5.993, 9.251], [3.995, 5.993, 10.674]]}, "structure_after_relaxing": {"cell_A": [[7.99, 0.0, 0.0], [0.0, 7.99, 0.0], [0.0, 0.0, 11.365]], "symbols": ["Ge", "Ge", "Si", "Ge", "Si", "Si", "Si", "Ge", "Si", "Ge", "Ge", "Ge", "Si", "Ge", "Sn", "Si", "Ge", "Sn", "Ge", "Ge", "Ge", "Sn", "Si", "Si", "Ge", "Ge", "Ge", "Ge", "Ge", "Ge", "Ge", "Ge"], "positions_A": [[0.069, -0.002, 0.63], [1.99, 0.032, 2.131], [1.981, 2.02, 3.524], [0.049, 2.027, 4.978], [0.103, 0.034, 6.328], [1.971, 0.121, 7.742], [2.009, 1.995, 9.197], [0.029, 2.05, 10.624], [0.009, 3.991, 0.728], [1.965, 3.963, 2.12], [1.99, 5.971, 3.525], [0.041, 5.967, 5.037], [0.012, 3.963, 6.408], [1.972, 3.88, 7.752], [1.959, 6.002, 9.194], [-0.045, 5.936, 10.757], [3.919, 0.057, 0.625], [5.992, 0.015, 2.145], [6.011, 2.083, 3.635], [3.95, 2.032, 4.924], [3.899, 0.027, 6.327], [6.022, 0.024, 7.829], [5.974, 2.086, 9.325], [3.962, 2.029, 10.592], [3.982, 3.943, 0.724], [6.023, 3.972, 2.128], [6.004, 5.904, 3.638], [3.96, 5.963, 4.984], [3.989, 3.972, 6.407], [6.022, 3.96, 7.831], [6.032, 5.9, 9.336], [4.037, 5.965, 10.717]]}}, "second_layer": {"material": "Ge", "cell": "four atoms", "unstrained_a_by_Vegards_law_A": 5.65, "mean_strain_in_plane_percent": 0.0, "strain_along_growth_axis_percent": 0.0, "mean_tensile_stress_in_plane_GPa": -0.0, "mean_bond_lengths_A": {"Ge–Ge": 2.447}, "band_gap_eV": {"HSE06": 0.812, "HSE06 with spin–orbit coupling": 0.716}, "HSE06_valleys_above_conduction_edge_eV": {"L": [-0.0, -0.0, 0.0, 0.0], "Γ": [0.09], "Δ": [0.24, 0.24, 0.24], "X": [0.44, 0.44, 0.44]}, "r2SCAN_splitting_of_top_two_valence_bands_eV": 0.0, "structure_before_relaxing": {"cell_A": [[3.995, 0.0, 0.0], [0.0, 3.995, 0.0], [0.0, 0.0, 5.65]], "symbols": ["Ge", "Ge", "Ge", "Ge"], "positions_A": [[0.0, 0.0, 0.706], [1.998, 0.0, 2.119], [1.998, 1.998, 3.531], [0.0, 1.998, 4.944]]}, "structure_after_relaxing": {"cell_A": [[3.995, 0.0, 0.0], [0.0, 3.995, 0.0], [0.0, 0.0, 5.65]], "symbols": ["Ge", "Ge", "Ge", "Ge"], "positions_A": [[0.0, 0.0, 0.706], [1.998, 0.0, 2.119], [1.998, 1.998, 3.531], [0.0, 1.998, 4.944]]}}, "superlattice_before_relaxing": {"cell_A": [[7.99, 0.0, 0.0], [0.0, 7.99, 0.0], [0.0, 0.0, 33.998]], "symbols": ["Ge", "Ge", "Si", "Ge", "Si", "Si", "Si", "Ge", "Si", "Ge", "Ge", "Ge", "Si", "Ge", "Sn", "Si", "Ge", "Sn", "Ge", "Ge", "Ge", "Sn", "Si", "Si", "Ge", "Ge", "Ge", "Ge", "Ge", "Ge", "Ge", "Ge", "Ge", "Ge", "Si", "Ge", "Si", "Ge", "Ge", "Ge", "Ge", "Sn", "Ge", "Ge", "Ge", "Ge", "Ge", "Ge", "Ge", "Ge", "Ge", "Ge", "Ge", "Ge", "Ge", "Ge", "Ge", "Ge", "Ge", "Ge", "Ge", "Ge", "Ge", "Ge", "Ge", "Ge", "Ge", "Ge", "Ge", "Ge", "Ge", "Ge", "Ge", "Ge", "Ge", "Ge", "Ge", "Ge", "Ge", "Ge", "Ge", "Ge", "Ge", "Ge", "Ge", "Ge", "Ge", "Ge", "Ge", "Ge", "Ge", "Ge", "Ge", "Ge", "Ge", "Ge"], "positions_A": [[0.069, 7.988, 0.63], [1.99, 0.032, 2.131], [1.981, 2.02, 3.524], [0.049, 2.027, 4.978], [0.103, 0.034, 6.328], [1.971, 0.121, 7.742], [2.009, 1.995, 9.197], [0.029, 2.05, 10.624], [0.009, 3.991, 0.728], [1.965, 3.963, 2.12], [1.99, 5.971, 3.525], [0.041, 5.967, 5.037], [0.012, 3.963, 6.408], [1.972, 3.88, 7.752], [1.959, 6.002, 9.194], [7.946, 5.936, 10.757], [3.919, 0.057, 0.625], [5.992, 0.015, 2.145], [6.011, 2.083, 3.635], [3.95, 2.032, 4.924], [3.899, 0.027, 6.327], [6.022, 0.024, 7.829], [5.974, 2.086, 9.325], [3.962, 2.029, 10.592], [3.982, 3.943, 0.724], [6.023, 3.972, 2.128], [6.004, 5.904, 3.638], [3.96, 5.963, 4.984], [3.989, 3.972, 6.407], [6.022, 3.96, 7.831], [6.032, 5.9, 9.336], [4.037, 5.965, 10.717], [0.069, 7.988, 11.995], [1.99, 0.032, 13.496], [1.981, 2.02, 14.889], [0.049, 2.027, 16.343], [0.009, 3.991, 12.093], [1.965, 3.963, 13.485], [1.99, 5.971, 14.89], [0.041, 5.967, 16.402], [3.919, 0.057, 11.99], [5.992, 0.015, 13.51], [6.011, 2.083, 15.0], [3.95, 2.032, 16.289], [3.982, 3.943, 12.09], [6.023, 3.972, 13.493], [6.004, 5.904, 15.003], [3.96, 5.963, 16.349], [7.99, 7.99, 17.754], [1.998, 7.99, 19.166], [1.998, 1.998, 20.579], [7.99, 1.998, 21.991], [7.99, 7.99, 23.404], [1.998, 7.99, 24.816], [1.998, 1.998, 26.229], [7.99, 1.998, 27.641], [7.99, 7.99, 29.054], [1.998, 7.99, 30.466], [1.998, 1.998, 31.879], [7.99, 1.998, 33.291], [7.99, 3.995, 17.754], [1.998, 3.995, 19.166], [1.998, 5.993, 20.579], [7.99, 5.993, 21.991], [7.99, 3.995, 23.404], [1.998, 3.995, 24.816], [1.998, 5.993, 26.229], [7.99, 5.993, 27.641], [7.99, 3.995, 29.054], [1.998, 3.995, 30.466], [1.998, 5.993, 31.879], [7.99, 5.993, 33.291], [3.995, 7.99, 17.754], [5.993, 7.99, 19.166], [5.993, 1.998, 20.579], [3.995, 1.998, 21.991], [3.995, 7.99, 23.404], [5.993, 7.99, 24.816], [5.993, 1.998, 26.229], [3.995, 1.998, 27.641], [3.995, 7.99, 29.054], [5.993, 7.99, 30.466], [5.993, 1.998, 31.879], [3.995, 1.998, 33.291], [3.995, 3.995, 17.754], [5.993, 3.995, 19.166], [5.993, 5.993, 20.579], [3.995, 5.993, 21.991], [3.995, 3.995, 23.404], [5.993, 3.995, 24.816], [5.993, 5.993, 26.229], [3.995, 5.993, 27.641], [3.995, 3.995, 29.054], [5.993, 3.995, 30.466], [5.993, 5.993, 31.879], [3.995, 5.993, 33.291]]}, "superlattice_after_relaxing": {"cell_A": [[7.99, 0.0, 0.0], [0.0, 7.99, 0.0], [0.0, 0.0, 33.998]], "symbols": ["Ge", "Ge", "Si", "Ge", "Si", "Si", "Si", "Ge", "Si", "Ge", "Ge", "Ge", "Si", "Ge", "Sn", "Si", "Ge", "Sn", "Ge", "Ge", "Ge", "Sn", "Si", "Si", "Ge", "Ge", "Ge", "Ge", "Ge", "Ge", "Ge", "Ge", "Ge", "Ge", "Si", "Ge", "Si", "Ge", "Ge", "Ge", "Ge", "Sn", "Ge", "Ge", "Ge", "Ge", "Ge", "Ge", "Ge", "Ge", "Ge", "Ge", "Ge", "Ge", "Ge", "Ge", "Ge", "Ge", "Ge", "Ge", "Ge", "Ge", "Ge", "Ge", "Ge", "Ge", "Ge", "Ge", "Ge", "Ge", "Ge", "Ge", "Ge", "Ge", "Ge", "Ge", "Ge", "Ge", "Ge", "Ge", "Ge", "Ge", "Ge", "Ge", "Ge", "Ge", "Ge", "Ge", "Ge", "Ge", "Ge", "Ge", "Ge", "Ge", "Ge", "Ge"], "positions_A": [[0.096, 7.99, 0.647], [1.987, 0.026, 2.172], [1.986, 2.029, 3.531], [0.042, 2.031, 4.969], [0.104, 0.043, 6.334], [1.971, 0.125, 7.742], [2.009, 1.993, 9.195], [0.032, 2.05, 10.624], [0.002, 3.998, 0.723], [1.964, 3.972, 2.116], [1.982, 5.964, 3.549], [0.046, 5.965, 5.067], [0.009, 3.956, 6.417], [1.971, 3.874, 7.754], [1.957, 6.002, 9.193], [7.947, 5.934, 10.765], [3.895, 0.0, 0.661], [5.998, -0.019, 2.137], [6.011, 2.081, 3.603], [3.96, 2.035, 4.92], [3.9, 0.031, 6.33], [6.023, 0.025, 7.836], [5.975, 2.087, 9.33], [3.958, 2.03, 10.583], [3.998, 4.001, 0.738], [6.032, 4.012, 2.137], [6.015, 5.909, 3.676], [3.959, 5.961, 4.998], [3.994, 3.968, 6.415], [6.024, 3.958, 7.839], [6.034, 5.898, 9.343], [4.035, 5.963, 10.719], [0.064, 7.991, 11.996], [1.996, 0.036, 13.478], [1.986, 1.995, 14.9], [0.056, 2.013, 16.346], [0.015, 3.984, 12.098], [1.968, 3.957, 13.505], [2.0, 5.994, 14.881], [0.017, 5.974, 16.33], [3.921, 0.064, 11.978], [5.983, 0.03, 13.511], [6.002, 2.094, 15.021], [3.939, 2.021, 16.325], [3.973, 3.934, 12.085], [6.016, 3.955, 13.473], [5.987, 5.889, 14.956], [3.975, 5.965, 16.336], [7.996, 7.987, 17.734], [2.0, 7.984, 19.156], [1.998, 1.985, 20.586], [7.985, 1.992, 21.988], [7.985, 7.99, 23.403], [1.998, 7.99, 24.811], [1.998, 1.997, 26.226], [7.987, 1.995, 27.637], [7.99, 7.991, 29.057], [1.992, 7.993, 30.48], [1.993, 2.031, 31.862], [8.006, 2.045, 33.304], [8.026, 3.997, 17.772], [1.996, 3.999, 19.211], [1.999, 6.004, 20.594], [7.981, 5.997, 21.986], [7.988, 3.996, 23.397], [1.998, 3.996, 24.811], [1.998, 5.995, 26.226], [7.987, 5.997, 27.636], [7.979, 3.996, 29.04], [1.998, 3.994, 30.422], [1.995, 5.961, 31.853], [8.018, 5.947, 33.301], [3.986, 7.991, 17.72], [5.988, 7.994, 19.137], [5.992, 1.995, 20.565], [4.0, 1.993, 21.989], [4.0, 7.99, 23.404], [5.993, 7.991, 24.814], [5.993, 1.994, 26.224], [3.999, 1.992, 27.639], [3.996, 7.991, 29.067], [5.999, 7.989, 30.484], [5.997, 2.002, 31.895], [3.979, 2.02, 33.285], [3.957, 3.99, 17.772], [5.991, 3.989, 19.143], [5.99, 5.994, 20.555], [4.003, 5.997, 21.989], [3.998, 3.995, 23.398], [5.992, 3.995, 24.815], [5.992, 5.997, 26.224], [3.998, 5.999, 27.639], [4.006, 3.996, 29.04], [5.992, 3.998, 30.474], [5.997, 5.99, 31.904], [3.969, 5.976, 33.286]]}, "run_times": ["r²SCAN+rVV10 relaxation of a strained layer in VASP, 2 runs (4 to 32 atoms): 76 to 1,897 s each on 16 vCPUs (Intel Xeon).", "r²SCAN and HSE06 levels of a strained layer in VASP, 2 runs (4 to 32 atoms): 237 to 3,530 s each on 16 vCPUs (AMD EPYC, Intel Xeon).", "r²SCAN levels of a strained layer, without and with spin–orbit coupling, in VASP, 2 runs (4 to 32 atoms): 44 to 964 s each on 16 vCPUs (AMD EPYC, Intel Xeon).", "r²SCAN relaxation of the superlattice in VASP (96 atoms): 1,237 s on 60 vCPUs (AMD EPYC)."]}